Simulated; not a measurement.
{"title": "AsH₃(g) → AsH₂* + H*, at the two atoms of one dimer (bare Si and bare Si) on Si(001)-2×1, with one C atom just under the site", "sort": "dissociative adsorption", "process": "epitaxy on Si from the vapour, or its doping, pretreatment or contamination", "equation": "AsH₃(g) → AsH₂* + H*", "surface": "Si(001)-2×1, with one C atom just under the site: rows of dimers, eight to a cell. It is clean. The site is the two atoms of one dimer (Si and Si), which are bare. In the equation, * marks a group on the surface.", "molecules": ["arsine"], "series": [{"series": "dissociative adsorption, as a guest atom changes (reaction: AsH₃(g) → AsH₂* + H*; crystal: Si; face: (001)-2×1; cover of the other sites: none; at the two atoms of one dimer (bare Si and bare Si))", "what_changes": "a guest atom", "here": "with one C atom just under the site"}, {"series": "dissociative adsorption, as the reaction changes (crystal: Si; face: (001)-2×1; cover of the other sites: none; a guest atom: with one C atom just under the site; at the two atoms of one dimer (bare Si and bare Si))", "what_changes": "the reaction", "here": "AsH₃(g) → AsH₂* + H*"}], "method": {"slab": "The slab has 7 atomic layers, and was built at the bulk's r²SCAN+rVV10 lattice constants. Its lowest two layers are held, as is the underside's ending of H. The top's reconstruction and cover were chosen, and weren't tested against others. For this record DFT relaxed all but the 64 held atoms of the slab's 144 (Si₁₁₁CH₃₂), in a periodic cell of 15.37 by 15.37 Å at 90° (2.36 nm²) that is 25 Å high.", "dft": "Plane-wave PAW DFT in our DFT code, with a cutoff of 510 eV (around which the plane waves fade out), the single k-point (0.25, 0.25), Gaussian smearing of 0.02 eV and a dipole correction. Each gas is one molecule in a box, at the same cutoff. Structures were converged on r²SCAN+rVV10's own forces, to 0.03 eV/Å unless a doubt says otherwise, by our optimiser, in which a learned potential only chooses the next point. Each energy is then a single point with a search for lower electronic states, magnetic ones included. The values in HSE06-D3(BJ), rev-vdW-DF2 and RPBE are such single points on r²SCAN+rVV10's structures, and not those methods' own minima or saddles. RPBE has no dispersion term, so can put a state that dispersion binds, as it does a large adsorbed molecule, far too high.", "search": "Paths were searched with the potential PET-MAD (PET-MAD-S 1.6, learned from r²SCAN without spin), with D3(BJ) added. From 2 choices of reacting atoms it relaxed 219 poses with the bonds half made, tried to climb from 18 of them to saddles, and drove the bonds from 20 other starts, and found 22 paths, repeats included. Some of those tries were on this slab with its other bare atoms of group IV capped by H, since the potential can let them catch the fragments. A saddle from there was only a first guess on the bare slab. 3 of the lowest paths were then tried in DFT. The record gives one that runs downhill from the gas if there is one, and otherwise the lowest, preferring those without side reactions. Each saddle has a negative curvature in DFT, and was followed down on both sides. A lower path, or another reaction altogether, may exist. Any barrier between the gas and the path's start wasn't searched for in DFT.", "zero_point_terms": "They are harmonic, from the vibrations of 11 atoms at and around the reacting bonds, with all the others held. Each is for r²SCAN+rVV10's own states, and needn't suit a method whose value is between others.", "warnings": "The optimiser's points go through the program's interface for dynamics, which can warn of a trajectory's energy whenever the search jumps to an unrelated structure. A real change of electronic state at a given structure shows against its single point, and is then listed as a doubt."}, "known_errors": ["This sort of step missed our check against measurements. Against 3 measured activation energies of hydrides' and HCl's sticking on Si(001) and Ge(001), with zero-point terms added and the lowest of our mechanisms for each, r²SCAN+rVV10 was off by 0.33 eV on average (98% of their mean size), and too low in each. On the same structures the error was 0.26 eV (77%) in HSE06-D3(BJ), 0.21 eV (62%) in rev-vdW-DF2, 0.19 eV (57%) in RPBE. An apparent activation energy of sticking is only a rough measure of the saddle's energy from the gas.", "In 94 random steps of this kind, a second search with two to four times the tries found a path more than 0.1 eV lower, or one with no barrier, in 6, where barriers averaged 1.0 eV. Six slower ones hadn't ended, and neither search can find a mechanism that wasn't among its routes.", "On our structures, mostly of non-metals, VASP's single points repeated 133 of r²SCAN+rVV10's barriers to 0.008 eV on average (1% of their mean size), and 159 reaction energies to 0.012 eV (1%). A finer k-mesh moved such values by under 0.01 eV on average (under 1%), and by 0.17 eV at most.", "Energies are electronic ones, extrapolated to no smearing, with no zero-point, thermal or entropy terms and no spin–orbit coupling. They hold for this slab and coverage, and the slab's size wasn't varied for this case."], "reacting_bonds": {"site_and_mechanism": "AsH₂ goes to a surface Si atom and H to the other", "bonds_to_form": ["As145–Si11", "H146–Si12"], "bonds_to_break": ["As145–H146"]}, "outcome": "One saddle was found on the path.", "values": [{"quantity": "barrier", "definition": "The energy of the saddle less that of the path's start.", "eV": {"r²SCAN+rVV10": 0.49, "HSE06-D3(BJ)": 0.52, "rev-vdW-DF2": 0.47, "RPBE": 0.44}, "agreement": "The slab's 3 methods with dispersion span 0.05 eV, or 10% of r²SCAN+rVV10's value.", "zero_point_term_to_add_eV": {"r²SCAN+rVV10": -0.08}}, {"quantity": "saddle's energy from the gas", "definition": "The energy of the saddle less that of the reactants apart. It's negative where the saddle lies below the gas's level.", "eV": {"r²SCAN+rVV10": -0.33, "HSE06-D3(BJ)": -0.52, "rev-vdW-DF2": -0.23, "RPBE": 0.19}, "agreement": "The slab's 3 methods with dispersion agree on the sign, and span 0.29 eV, or 88% of r²SCAN+rVV10's value. RPBE, without dispersion, has the opposite sign to r²SCAN+rVV10.", "zero_point_term_to_add_eV": {"r²SCAN+rVV10": -0.01}}, {"quantity": "reverse barrier", "definition": "The energy of the saddle less that of the path's end.", "eV": {"r²SCAN+rVV10": 2.34, "HSE06-D3(BJ)": 2.3, "rev-vdW-DF2": 2.22, "RPBE": 2.19}, "agreement": "The slab's 3 methods with dispersion span 0.12 eV, or 5% of r²SCAN+rVV10's value.", "zero_point_term_to_add_eV": {"r²SCAN+rVV10": -0.07}}, {"quantity": "adsorption energy", "definition": "The energy of the path's start less that of the reactants apart. It's negative where the gas binds. In that state Si11–As145 formed already, though none of the step's bonds has parted. Only places near the reacting sites were searched.", "eV": {"r²SCAN+rVV10": -0.83, "HSE06-D3(BJ)": -1.05, "rev-vdW-DF2": -0.7, "RPBE": -0.25}, "agreement": "The slab's 3 methods with dispersion agree on the sign, and span 0.35 eV, or 42% of r²SCAN+rVV10's value. RPBE, without dispersion, has the same sign as r²SCAN+rVV10.", "zero_point_term_to_add_eV": {"r²SCAN+rVV10": 0.07}}, {"quantity": "reaction energy", "definition": "The energy of the path's end less that of the reactants apart. It's negative where the step releases energy. The product is the minimum in which this path ends, and may not be the lowest.", "eV": {"r²SCAN+rVV10": -2.67, "HSE06-D3(BJ)": -2.82, "rev-vdW-DF2": -2.45, "RPBE": -2.0}, "agreement": "The slab's 3 methods with dispersion agree on the sign, and span 0.37 eV, or 14% of r²SCAN+rVV10's value. RPBE, without dispersion, has the same sign as r²SCAN+rVV10.", "zero_point_term_to_add_eV": {"r²SCAN+rVV10": 0.07}}], "rate_constants": {"about": "log₁₀ of rates in s⁻¹ over one saddle at one site, by harmonic transition-state theory. Each takes its method's energies, and r²SCAN+rVV10's quantum vibrations of the atoms that the zero-point terms cover, with those under 50 cm⁻¹ raised to that. The spread is that of the methods with dispersion. It isn't the whole error, since tunnelling, other paths, anharmonic motion and the other atoms' entropy are left out. None is given where a barrier is too low for the theory, or from a molecule that the method binds by under 3kT. They haven't been checked against measurements, and aren't rates of growth or etching.", "tables": [{"of": "From the gas over the saddle. It's for a free site and an ideal gas at 1 Torr, and holds while adsorbed molecules mostly desorb again. None is given where they would mostly fill the site.", "rates": [{"celsius": 400, "log10_per_second": {"r²SCAN+rVV10": 4.5, "HSE06-D3(BJ)": null, "rev-vdW-DF2": 3.7, "RPBE": 0.6}}, {"celsius": 600, "log10_per_second": {"r²SCAN+rVV10": 4.1, "HSE06-D3(BJ)": null, "rev-vdW-DF2": 3.5, "RPBE": 1.1}}, {"celsius": 800, "log10_per_second": {"r²SCAN+rVV10": 3.9, "HSE06-D3(BJ)": null, "rev-vdW-DF2": 3.4, "RPBE": 1.4}}, {"celsius": 1000, "log10_per_second": {"r²SCAN+rVV10": 3.7, "HSE06-D3(BJ)": 4.5, "rev-vdW-DF2": 3.3, "RPBE": 1.7}, "spread_in_decades": 1.2}]}, {"of": "From the path's start over the saddle. The molecule can desorb instead, so this doesn't rank gases by how readily they react.", "rates": [{"celsius": 400, "log10_per_second": {"r²SCAN+rVV10": 9.3, "HSE06-D3(BJ)": 9.1, "rev-vdW-DF2": 9.5, "RPBE": 9.7}, "spread_in_decades": 0.4}, {"celsius": 600, "log10_per_second": {"r²SCAN+rVV10": 10.0, "HSE06-D3(BJ)": 9.9, "rev-vdW-DF2": 10.2, "RPBE": null}, "spread_in_decades": 0.3}, {"celsius": 800, "log10_per_second": {"r²SCAN+rVV10": 10.5, "HSE06-D3(BJ)": 10.4, "rev-vdW-DF2": 10.6, "RPBE": null}, "spread_in_decades": 0.2}, {"celsius": 1000, "log10_per_second": {"r²SCAN+rVV10": 10.8, "HSE06-D3(BJ)": 10.7, "rev-vdW-DF2": 10.9, "RPBE": null}, "spread_in_decades": 0.2}]}, {"of": "Backwards from the path's end over the saddle.", "rates": [{"celsius": 400, "log10_per_second": {"r²SCAN+rVV10": -4.0, "HSE06-D3(BJ)": -3.7, "rev-vdW-DF2": -3.1, "RPBE": -2.9}, "spread_in_decades": 0.9}, {"celsius": 600, "log10_per_second": {"r²SCAN+rVV10": -0.1, "HSE06-D3(BJ)": 0.2, "rev-vdW-DF2": 0.6, "RPBE": 0.8}, "spread_in_decades": 0.7}, {"celsius": 800, "log10_per_second": {"r²SCAN+rVV10": 2.4, "HSE06-D3(BJ)": 2.6, "rev-vdW-DF2": 3.0, "RPBE": 3.1}, "spread_in_decades": 0.6}, {"celsius": 1000, "log10_per_second": {"r²SCAN+rVV10": 4.1, "HSE06-D3(BJ)": 4.3, "rev-vdW-DF2": 4.6, "RPBE": 4.7}, "spread_in_decades": 0.5}]}]}, "notes": ["HSE06-D3(BJ)'s values are less sure, since the program warned of the surface before the step, the path's start, the saddle and the path's end (dispersion reference change)."], "states": {"about": "All of these are r²SCAN+rVV10's, unless a key names another method. An atom's number is its place in the cell, and a bonded neighbour is any atom within about 1.3 times the sum of the covalent radii, which at a saddle can be a mere contact. Energies count from the surface before the step, with any arriving gas far away. An imaginary wavenumber is from DFT's curvature along a direction that the optimiser's model gave, so its size is a lower limit. Stiff vibrations are the harmonic ones above 1300 cm⁻¹, of the atoms around the reacting bonds alone. Bader's charges are left out where their basins were doubtful, and on a slab with covalent bonds between like atoms, where their signs can mislead. Löwdin's are on another scale, and are too positive by the electrons that their orbitals miss, as their mean shows. A slab's gap and edges are those of the whole thin slab at its k-points, surface states and underside included, so they aren't the material's own. Those points omit Γ, so they can overstate even the slab's gap, and serve only to compare states. Where a molecule has no bound empty level, its LUMO is a state of its box. The dipole is the whole cell's, and is positive where its positive end is on top.", "in_order": [{"state": "the surface before the step", "is": "a minimum", "bonded_neighbours_Å": {"Si11": "C23 1.93, Si12 2.30, Si27 2.37", "Si12": "Si11 2.30, Si24 2.35, Si28 2.38"}, "loewdin_charges_e": {"Si11": 0.48, "Si12": -0.1, "mean of all atoms": 0.04}, "gap_eV": {"r²SCAN+rVV10": 0.5, "HSE06-D3(BJ)": 0.83}, "band_edges_from_the_vacuum_eV": {"r²SCAN+rVV10": {"highest_filled": -5.21, "lowest_empty": -4.71}, "HSE06-D3(BJ)": {"highest_filled": -5.34, "lowest_empty": -4.51}}, "dipole_e_Å": -0.33}, {"state": "the arriving gas", "is": "a molecule of AsH₃", "lengths_Å": {"As145–H146": 1.52}, "stiff_vibrations_per_cm": [2189, 2204, 2204], "bonded_neighbours_Å": {"As145": "H148 1.52, H147 1.52, H146 1.52", "H146": "As145 1.52"}, "loewdin_charges_e": {"As145": 0.09, "H146": 0.03, "mean of all atoms": 0.04}, "homo_lumo_gap_eV": {"r²SCAN+rVV10": 6.79, "HSE06-D3(BJ)": 6.85}}, {"state": "the path's start", "is": "a minimum", "energy_eV": -0.83, "lengths_Å": {"As145–Si11": 2.45, "H146–Si12": 4.2, "As145–H146": 1.5}, "stiff_vibrations_per_cm": [2200, 2255, 2295], "bonded_neighbours_Å": {"Si11": "C23 1.95, Si12 2.38, Si27 2.41, As145 2.45", "Si12": "Si24 2.35, Si11 2.38, Si28 2.39", "As145": "H147 1.50, H146 1.50, H148 1.51, Si11 2.45", "H146": "As145 1.50"}, "loewdin_charges_e": {"Si11": 0.4, "Si12": -0.18, "As145": 0.42, "H146": 0.07, "mean of all atoms": 0.04}, "gap_eV": {"r²SCAN+rVV10": 0.44, "HSE06-D3(BJ)": 0.74}, "dipole_e_Å": 0.15}, {"state": "the saddle", "is": "a saddle", "energy_eV": -0.33, "lengths_Å": {"As145–Si11": 2.42, "H146–Si12": 2.24, "As145–H146": 1.61}, "angles_deg": {"H146–As145–Si11": 87, "As145–H146–Si12": 112}, "imaginary_wavenumber_per_cm": 857, "stiff_vibrations_per_cm": [1591, 2038, 2271], "bonded_neighbours_Å": {"Si11": "C23 1.95, Si27 2.39, Si12 2.40, As145 2.42", "Si12": "Si24 2.35, Si28 2.38, Si11 2.40", "As145": "H147 1.50, H148 1.53, H146 1.61, Si11 2.42", "H146": "As145 1.61"}, "loewdin_charges_e": {"Si11": 0.37, "Si12": -0.17, "As145": 0.29, "H146": 0.07, "mean of all atoms": 0.04}, "gap_eV": {"r²SCAN+rVV10": 0.45, "HSE06-D3(BJ)": 0.78}, "dipole_e_Å": 0.06}, {"state": "the path's end", "is": "a minimum", "energy_eV": -2.67, "lengths_Å": {"As145–Si11": 2.38, "H146–Si12": 1.49, "As145–H146": 3.89}, "stiff_vibrations_per_cm": [2128, 2157, 2178], "bonded_neighbours_Å": {"Si11": "C23 1.97, As145 2.38, Si27 2.41, Si12 2.43", "Si12": "H146 1.49, Si24 2.34, Si28 2.38, Si11 2.43", "As145": "H147 1.52, H148 1.53, Si11 2.38", "H146": "Si12 1.49"}, "loewdin_charges_e": {"Si11": 0.38, "Si12": 0.14, "As145": 0.03, "H146": -0.04, "mean of all atoms": 0.04}, "gap_eV": {"r²SCAN+rVV10": 0.58, "HSE06-D3(BJ)": 0.95}, "dipole_e_Å": -0.26}]}, "structures": {"about": "Positions in Å of the reacting groups and the atoms that hold them, with the vacuum along +z. The slab is periodic in its plane, so two bonded atoms may be printed a cell apart. The minima and saddles are r²SCAN+rVV10's.", "the path's start": "Si11 8.51 7.34 14.39; Si12 10.77 7.60 15.08; C23 7.93 5.73 13.44; Si24 11.40 5.78 13.74; Si27 7.74 9.51 13.71; Si28 11.35 9.54 13.82; As145 7.33 7.06 16.52; H146 7.69 5.86 17.35; H147 7.55 8.16 17.51; H148 5.83 6.96 16.53", "the saddle": "Si11 8.46 7.32 14.44; Si12 10.76 7.62 15.04; C23 7.92 5.73 13.45; Si24 11.39 5.77 13.73; Si27 7.73 9.48 13.72; Si28 11.37 9.56 13.82; As145 8.17 6.97 16.82; H146 9.77 6.89 16.91; H147 7.96 8.33 17.43; H148 7.07 6.18 17.54", "the path's end": "Si11 8.31 7.29 14.63; Si12 10.70 7.60 14.90; C23 7.93 5.74 13.47; Si24 11.39 5.71 13.71; Si27 7.75 9.44 13.71; Si28 11.35 9.61 13.82; As145 7.23 6.79 16.70; H146 11.03 7.56 16.36; H147 7.49 8.18 17.26; H148 5.86 7.20 16.16"}, "run_times": ["relaxations with the learned potential PET-MAD and D3(BJ) (144 atoms): 45 s on 8 vCPUs (Intel Xeon).", "r²SCAN+rVV10 relaxation in our DFT code, with the learned potential PET-MAD choosing the steps, 5 runs (144 to 148 atoms): 70 to 163 s each on 16 vCPUs (AMD EPYC).", "r²SCAN+rVV10 single point in our DFT code, with a search for lower electronic states, 8 runs (144 to 148 atoms): 125 to 216 s each on 16 vCPUs (AMD EPYC).", "search for the step's paths with the learned potential PET-MAD and D3(BJ), 2 runs (148 to 162 atoms): 2,051 to 3,316 s each on 16 vCPUs (AMD EPYC, Intel Xeon).", "r²SCAN+rVV10 relaxation of a molecule in our DFT code, with the learned potential PET-MAD choosing the steps (4 atoms): 14 s on 8 vCPUs (AMD EPYC).", "r²SCAN+rVV10 single point of a molecule in our DFT code, with a search for lower electronic states (4 atoms): 15 s on 8 vCPUs (AMD EPYC).", "r²SCAN+rVV10 search for saddles and their ends in our DFT code, with the learned potential PET-MAD choosing the steps (148 atoms): 718 s on 16 vCPUs (AMD EPYC).", "rev-vdW-DF2 single point of a molecule in our DFT code, with a search for lower electronic states (4 atoms): 11 s on 8 vCPUs (AMD EPYC).", "RPBE single point of a molecule in our DFT code, with a search for lower electronic states (4 atoms): 7 s on 8 vCPUs (AMD EPYC).", "HSE06-D3(BJ) single point of a molecule in our DFT code, with a search for lower electronic states (4 atoms): 12 s on 8 vCPUs (AMD EPYC).", "rev-vdW-DF2 single point in our DFT code, with a search for lower electronic states (144 atoms): 65 s on 16 vCPUs (AMD EPYC).", "RPBE single point in our DFT code, with a search for lower electronic states (144 atoms): 73 s on 16 vCPUs (AMD EPYC).", "HSE06-D3(BJ) single point in our DFT code, with a search for lower electronic states (144 atoms): 19 s on one H200.", "rev-vdW-DF2 single points on 3 structures in our DFT code, with a search for lower electronic states (148 atoms): 242 s on 16 vCPUs (AMD EPYC).", "RPBE single points on 3 structures in our DFT code, with a search for lower electronic states (148 atoms): 255 s on 16 vCPUs (AMD EPYC).", "HSE06-D3(BJ) single points on 3 structures in our DFT code, with a search for lower electronic states (148 atoms): 72 s on one H200.", "r²SCAN+rVV10 force constants by finite differences in our DFT code, 4 runs (144 to 148 atoms): 506 to 705 s each on 16 vCPUs (AMD EPYC).", "r²SCAN+rVV10 force constants by finite differences in our DFT code (4 atoms): 38 s on 8 vCPUs (AMD EPYC)."]}